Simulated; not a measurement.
{"formula": "LaTi2Al20", "space_group": "Fd-3m", "property": "relaxed structure and ground state", "method": {"name": "RPBE", "program": "dft", "in_general": "The crystal is relaxed with density functional theory in a plane-wave PAW code, using RPBE, a GGA functional, with spin. DFT starts from a learned potential's guess (PET-MAD or PET-OMat) where that lies near the starting structure, and from the starting structure too where the guess goes far. A few collinear magnetic orders are tried wherever a moment survives, and the relaxation keeps the starting symmetry unless such an order lowers it. All this is at 0 K, for perfectly ordered crystals, without zero-point energy, spin–orbit coupling, a Hubbard U or long-range dispersion forces."}, "structure": {"origin_choice": 2, "cell": {"a": 14.854}, "sites": [["La", "8a", 0.125, 0.125, 0.125], ["Ti", "16d", 0.5, 0.5, 0.5], ["Al", "16c", 0, 0, 0], ["Al", "48f", 0.4871, 0.125, 0.125], ["Al", "96g", 0.0591, 0.0591, 0.3258]], "relaxed_in": "RPBE", "starting_structure": "a measured one from the Crystallography Open Database", "before_relaxation": {"space_group": "Fd-3m", "origin_choice": 2, "cell": {"a": 14.771}, "sites": [["La", "8a", 0.125, 0.125, 0.125], ["Ti", "16d", 0.5, 0.5, 0.5], ["Al", "16c", 0, 0, 0], ["Al", "48f", 0.4871, 0.125, 0.125], ["Al", "96g", 0.0591, 0.0591, 0.3256]]}}, "values": {"volume_Å3_per_atom": 17.81, "density_g_per_cm3": 3.14, "formation_energy_eV_per_atom": -0.239, "band_gap_eV": 0.0, "magnetic_order": "none"}, "measured": ["Measured at 298 K: a = 14.771 Å (Kangas et al., Journal of Solid State Chemistry, 2012; COD 1562862). The relaxed volume is 1.7% larger. In the measured cell, the relaxed fractional coordinates put every atom within 0.01 Å of its measured place."], "notes_on_the_results": {"notes": ["Relaxed LaTi₂Al₂₀: space group Fd-3m, 46 atoms in the primitive cell, 17.81 Å³ per atom, 3.14 g/cm³", "Neighbours: La has 16 Al (4 at 3.22 and 12 at 3.29 Å). Ti has 12 Al (6 at 2.63 and 6 at 2.87 Å) [icosahedron]. Al1 has 12 Al at 3.17 Å and 2 La at 3.22 Å. Al2 has 2 Ti at 2.63 Å and 10 Al (2 at 2.77, 4 at 2.90 and 4 at 2.91 Å). Al3 has 10 Al at 2.77 to 3.17 Å, 1 Ti at 2.87 Å and 1 La at 3.29 Å.", "Formation energy: −0.239 eV per atom, from double hcp La (space group P6_3/mmc), hcp Ti (space group P6_3/mmc) and fcc Al (space group Fm-3m).", "Magnetism: no moments survive from a start with parallel spins.", "Band gap (RPBE): none, so it is a metal. The density of states at the Fermi level, averaged over about 0.1 eV, is 0.36 per eV per atom."]}, "run_times": {"this_calculation": ["The learned potential PET-MAD, first guess at the structure, which DFT may not use (46 atoms): 7 s on 4 vCPUs (AMD EPYC).", "RPBE single point, 2 runs (46 atoms): 15 s (4×4×4 k-mesh, light settings) and 40 s (16 k-points, spin-polarised) on 4 vCPUs (AMD EPYC).", "RPBE single point, 2 runs (46 atoms): 8 s (4×4×4 k-mesh, spin-polarised, light settings) and 9 s (5×5×5 k-mesh) on 16 vCPUs (AMD EPYC).", "RPBE relaxation (46 atoms, 4×4×4 k-mesh, 5 steps): 13 s on 16 vCPUs (AMD EPYC).", "RPBE single point with band energies (46 atoms, 4×4×4 k-mesh, bands at 32 k-points): 20 s on 16 vCPUs (Intel Xeon).", "Together these used 17 vCPU-minutes."]}}